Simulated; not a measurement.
{"step": "Al(CH3)2ClF* → Al(CH3)2Cl* + F*", "face": "D0₂₃-ZrAl₃(110)", "about": "Part of a network of reactions for the thermal atomic layer deposition of ZrAl3 on itself. The slab was cut from the crystal at rev-vdW-DF2's lattice (a = 4.007, c = 17.296 Å), and is 8.6 Å thick, with its lowest 57% of atoms held and Al outermost. In rev-vdW-DF2 it had the lowest surface energy of 26 endings of 5 low-index faces that aren't polar, each in its smallest cell, at chemical potentials midway between those of the film's equilibria with its two neighbouring solids. In rev-vdW-DF2's tests of this slab with Cl, CO and an adatom, a finer k-mesh than the energies' moved an energy of adsorption by up to 0.03 eV (1.9%), a wider cell (where the site was the same) by 0.01 eV (0.7%), and more held layers by 0.05 eV (3.6%), where the percentages are of those energies' mean size. The film is taken to be this form of the crystal, though it may grow in another, or be amorphous.", "method": "Plane-wave PAW DFT in our DFT code. rev-vdW-DF2 made the structures and vibrations, from starts that learned potentials proposed, and r²SCAN+rVV10, optB88-vdW and RPBE are single points on those structures. optB88-vdW is close kin to rev-vdW-DF2, so their agreement shows little, and RPBE has no dispersion, so it binds large fragments too weakly. A star marks what is adsorbed. Each fragment is alone in its cell on a clean face, where a film that grows is crowded and rough. Energies are electronic, with no zero-point energy unless they say so. The slab is Al66Zr18, with its lowest 48 atoms held, in a cell of 1.47 nm² by 27.5 Å, with a dipole correction. Its k-mesh is 2×2 shifted for structures and 3×3 shifted for energies, which are extrapolated from a Gaussian smearing of 0.2 eV. Each energy had a search for lower electronic states. rev-vdW-DF2's also tested for a magnet, and the other methods have spin only where it found one. Wavenumbers are with the slab held still, so by the reduced mass the stretch of a bond to one of its atoms is too low, by up to about half where that atom is much the lighter. Reactants and products are each at their lowest found, and apart, from runs that aren't among those timed here. For a metal complex that any cycle doses, a whole silane, H2, O2, O3 and N2O, that is only among the forms in which it lands from the gas. Atoms count as bonded within 1.22 times the sum of their covalent radii plus 0.1 Å, and hollows of different stacking aren't told apart.", "search": "The learned potential PET-MAD began 18 scans and 40 guesses with the bonds half made, and refined the lowest, which it also tried at 24 other places. Another learned potential climbed from 32 copies of the lowest tops. DFT tried 3 of the lowest paths, and a lower one may exist. Moves between sites and conformers are taken to be faster than the step. One calculator jumped between all these structures, which is the likely cause of any warning on its trajectory's energy.", "known_errors": ["Against 15 barriers of small molecules on Ru, Rh, Ir and NiAl, derived from measurements (three are those of functionals that match molecular beams, one of them RPBE), the mean absolute error was 0.41 eV (46% of the mean size) in rev-vdW-DF2, 0.50 (55%) in r²SCAN+rVV10, 0.35 (39%) in optB88-vdW and 0.16 (18%) in RPBE. On average rev-vdW-DF2 put the 7 from the gas 0.56 eV (77%) too low, the 5 splittings on the surface 0.29 eV (31%) too low and the 3 recombinations 0.28 eV (22%) too high. In rev-vdW-DF2, 29 differences between them of over 0.2 eV (0.87 on average) were 58% off, and 86% had the right sign. So rev-vdW-DF2 missed our pass mark (0.2 eV and 25%, with differences under 50% off and 85% right in sign). RPBE met it. Trends between faces are barely tested. No measured case had a halogen, a precursor or a large ligand, or was on Mo or a silicide.", "In all 26 whole reactions that were checked against tabulated enthalpies (of metal halides, carbonyls and RuO₄), all four methods put the way from the gaseous precursor to the film too far uphill, by a mean 1.6 to 1.9 eV a molecule (47% to 57% of the mean size). Their spread doesn't show this error, and how it's shared among the steps is unknown.", "A random 162 steps were searched again on PET-MAD alone, about three times as hard and from another seed. In rev-vdW-DF2 its top was over 0.1 eV lower (about 14% of a typical barrier) in 24, and that much higher in 11. Only 10 of the lower ones were converged saddles that lead to the products, and those were at most 0.5 eV lower.", "As a test of the program alone, VASP made r²SCAN+rVV10 single points on the same structures for 1099 steps of smaller fragments without spin. Its barriers differed from our DFT code's by a mean 0.004 eV (0.6% of their mean size), and by at most 0.03."], "outcome": "The top is a saddle that was converged on DFT's forces, with a negative curvature along its mode. DFT relaxations from its two sides gave the structures before and after it. Those could stop at 0.05 eV/Å, so either may be a shelf and no true minimum.", "top_above_the_reactants_eV": {"rev-vdW-DF2": 0.94, "r²SCAN+rVV10": 1.05, "optB88-vdW": 0.99, "RPBE": 1.12, "range": "0.18 eV, 18% of their mean size (0.11 eV without RPBE)"}, "reaction_energy_eV": {"rev-vdW-DF2": 0.1, "r²SCAN+rVV10": 0.07, "optB88-vdW": 0.27, "RPBE": 0.34, "range": "0.27 eV, 138% of their mean size (0.20 eV without RPBE)", "signs": "agree"}, "rates": {"about": "By transition-state theory, at kT/h over the highest in free energy of the top and the two sides, with no tunnelling, diffusion or count of equivalent paths. Where two fragments meet, a constant is per site, and is to be multiplied by both coverages. The adsorbate's atoms vibrate harmonically on a rigid slab, with imaginary modes and those under 50 cm⁻¹ raised to that, which understates the entropy of what is loosely bound.", "°C": [200, 300, 400], "forward": {"rev-vdW-DF2_zero_point_change_to_the_top_eV": -0.03, "rev-vdW-DF2_prefactor_over_the_top_at_300_°C_per_s": "7.1e+12", "log10_rate_constant_per_s": {"rev-vdW-DF2": [3.2, 4.9, 6.1], "r²SCAN+rVV10": [2.0, 3.9, 5.3], "optB88-vdW": [2.6, 4.4, 5.7], "RPBE": [1.2, 3.3, 4.7], "range": [2.0, 1.6, 1.4], "range_without_RPBE": [1.2, 1.0, 0.8]}}, "backward": {"rev-vdW-DF2_zero_point_change_to_the_top_eV": 0.0, "rev-vdW-DF2_prefactor_over_the_top_at_300_°C_per_s": "4.4e+13", "log10_rate_constant_per_s": {"rev-vdW-DF2": [4.7, 6.3, 7.4], "r²SCAN+rVV10": [3.2, 5.0, 6.3], "optB88-vdW": [5.9, 7.3, 8.2], "RPBE": [5.4, 6.8, 7.9], "range": [2.7, 2.3, 1.9], "range_without_RPBE": [2.7, 2.3, 1.9]}}}, "in_rev-vdW-DF2": {"apart": {"Al(CH3)2ClF*": "Cl to 1 Al; F to 1 Al", "Al(CH3)2Cl*": "Al to 3 Al and 1 Zr; C to 1 Al; Cl to 1 Al", "F*": "F to 2 Al"}, "along_the_path": {"before": {"eV_against_the_top_on_the_structures_mesh": -0.72, "parting_Al1–F11_Å": 1.83, "bonded": "Cl to 1 Al; F to 1 Al"}, "top": {"eV_against_the_top_on_the_structures_mesh": 0.0, "parting_Al1–F11_Å": 2.35, "bonded": "Cl to 1 Al; F to 2 Al"}, "after": {"eV_against_the_top_on_the_structures_mesh": -0.69, "parting_Al1–F11_Å": 3.72, "bonded": "Al to 4 Al and 1 Zr; C to 1 Al; Cl to 1 Al; F to 2 Al"}}, "at_the_top": {"bonds_to_the_slab_Å": {"Cl10–Al(s)": [2.45], "F11–Al(s)": [1.96, 2.01]}, "own_bonds_Å": {"Al1–C2": 1.96, "Al1–C6": 1.95, "Al1–Cl10": 2.3, "Al1–F11": 2.35}, "bader_charge_e": -1.15, "bader_charges_e": {"Al1": 2.22, "C2": -0.73, "C6": -0.73, "Cl10": -0.89, "F11": -1.02}, "work_function_eV": {"clean": 4.21, "with_it": 4.11}, "largest_move_of_a_slab_atom_Å": 0.14, "wavenumbers_cm-1": "89i 45 50 56 65 97 110 132 137 155 161 193 195 270 328 547 585 647 680 699 712 1179 1184 1391 1394 1398 1404 2920 2926 2992 2998 3004 3023", "structure_Å": "Al1 0.00 0.00 2.50; C2 1.75 0.40 3.28; H3 2.48 -0.42 3.17; H4 2.19 1.32 2.85; H5 1.60 0.57 4.36; C6 -1.40 -1.23 3.08; H7 -1.96 -0.78 3.92; H8 -2.13 -1.45 2.29; H9 -0.98 -2.18 3.42; Cl10 -1.06 2.03 2.27; F11 0.89 -1.80 1.26; Al(s) -1.16 2.12 -0.18; Al(s) -0.12 -2.98 -0.02; Al(s) 2.00 -0.85 -0.03"}}, "run_times": ["a search for a fragment's poses with the learned potential PET-MAD (95 atoms): 732 s on 16 vCPUs (Intel Xeon).", "a search for a step's saddles with the learned potential PET-MAD (95 atoms): 3,031 s on 16 vCPUs (Intel Xeon).", "rev-vdW-DF2 search for a saddle and its ends in our DFT code, with the learned potential PET-MAD choosing the steps, 2 runs (95 atoms): 641 to 2,176 s each on 16 vCPUs (AMD EPYC, Intel Xeon).", "rev-vdW-DF2 relaxation of a slab in our DFT code (84 atoms): 34 s on 16 vCPUs (Intel Xeon).", "rev-vdW-DF2 single point on a slab in our DFT code, with a search for lower electronic states, 3 runs (84 to 95 atoms): 20 to 767 s each on 16 vCPUs (AMD EPYC, Intel Xeon).", "r²SCAN+rVV10 single point on a slab in our DFT code, with a search for lower electronic states, 2 runs (84 to 95 atoms): 112 to 416 s each on 16 vCPUs (AMD EPYC, Intel Xeon).", "optB88-vdW single point on a slab in our DFT code, with a search for lower electronic states, 2 runs (84 to 95 atoms): 71 to 115 s each on 16 vCPUs (AMD EPYC, Intel Xeon).", "RPBE single point on a slab in our DFT code, with a search for lower electronic states, 2 runs (84 to 95 atoms): 30 to 121 s each on 16 vCPUs (AMD EPYC, Intel Xeon).", "searches for saddles and their ends with a learned potential, and not DFT (95 atoms): 9 s on one shared H100.", "rev-vdW-DF2 force constants of an adsorbate by finite differences in our DFT code, 2 runs (95 atoms): 681 to 828 s each on 16 vCPUs (Intel Xeon)."]}